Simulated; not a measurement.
{"formula": "Nd2Fe15Al2", "space_group": "R-3m", "property": "electric field gradients and quadrupole couplings", "method": {"name": "r²SCAN", "program": "our DFT code", "known_error": "In our tests on 74 crystals, none a known magnet or with a U, 83 quadrupole couplings lay typically 10% from the measured ones, but small ones can be far off, and in four salts with nearly degenerate d orbitals Fe's Mössbauer splittings were mostly 1.6 to 3 times too large."}, "notes": ["The gradients are for atoms at rest. Vzz is the tensor's principal value of largest size. A coupling is the size of eQVzz/h, for the isotope's tabulated quadrupole moment Q (Stone, IAEA, INDC(NDS)-0833, 2021). A site's number counts its element's sites in the structure's order.", "The gradients are those of the magnetic state, whose order, uneven filling of the orbitals or slight distortion can give a site a gradient or an asymmetry that the structure's symmetry forbids. Where it makes a site's atoms differ, the largest is given. An NQR line leaves out the hyperfine field of that order, which would split it.", "In our tests on five metals of lanthanides with 4f in the core, each relaxed in both codes, our DFT code's and VASP's gradients at atoms other than the lanthanide and Pt differed by up to a quarter, and small ones and their asymmetries by more.", "Any hyperfine field from the 4f moments of Nd is left out.", "The remaining notes are on the crystal's structure and ground state.", "Nd is calculated as trivalent, with its 4f electrons held in the core, so their moment and levels are left out. Its PAW file is pslibrary's, regenerated with an added f projector that was set by agreement with VASP.", "r²SCAN puts the magnetic metals Cr, Fe and Co too low in energy beside many of their compounds, so one that has been made can seem unstable, most of all where that element is among its competing phases.", "r²SCAN can give a metal moments that are too large, or that the real one lacks, and can choose the wrong order."], "caution": "Some of these results are doubtful; see the notes after them.", "structure": {"cell": {"a": 8.656, "c": 12.656}, "sites": [["Nd", "6c", 0, 0, 0.3472], ["Fe", "9d", 0.5, 0, 0.5], ["Fe", "18f", 0.2889, 0, 0], ["Fe", "18h", 0.1657, 0.8343, 0.1757], ["Al", "6c", 0, 0, 0.1024]], "relaxed_in": "r²SCAN", "starting_structure": "a calculated one from the Materials Project"}, "values": {"sites": {"Nd": {"Vzz_1e21_V_per_m2": null}, "Fe1": {"Vzz_1e21_V_per_m2": 5.29, "asymmetry": 0.47}, "Fe2": {"Vzz_1e21_V_per_m2": 7.48, "asymmetry": 0.47}, "Fe3": {"Vzz_1e21_V_per_m2": -6.95, "asymmetry": 0.17}, "Al": {"Vzz_1e21_V_per_m2": 0.66, "asymmetry": 0.0, "Vzz_axis": "along c (towards a neighbouring Al)", "isotope": "27Al", "quadrupole_coupling_size_MHz": 2.34, "highest_NQR_line_MHz": 0.702}}}, "ground_state": {"method": "r²SCAN", "program": "our DFT code", "energy_above_hull_meV_per_atom": 102, "magnetic_order_without_4f_moments": "ferromagnetic"}, "notes_on_the_results": {"notes": ["In 10²¹ V/m², Vzz comes out as +4.79 (asymmetry 0.00) at Nd. That isn't given as a value, since the 4f electrons are frozen as a round shell, which leaves out their own gradient.", "By Löwdin's projections, Al's p orbital along the axis of Vzz holds 0.85 electrons, and the two across it 0.93 each on average. These counts move charge from anions to cations, so they compare only between sites with like neighbours, and to about 0.03 electron. In our tests an imbalance of under 0.2 electron followed the gradient poorly.", "At Fe1, Fe2 and Fe3, a coarser mesh of k-points may change the gradient by up to a quarter, or by 0.04 × 10²¹ V/m² where it is small."]}, "run_times": {"this_property": ["Our DFT code, r²SCAN single point with electric field gradients, 2 runs (19 atoms, spin-polarised): 54 s (400 k-points) and 87 s (864 k-points) on 16 vCPUs (AMD EPYC).", "Our DFT code, r²SCAN single point (19 atoms, 400 k-points, spin-polarised): 66 s on 16 vCPUs (AMD EPYC).", "Together these used 55 vCPU-minutes."]}}